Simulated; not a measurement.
{"formula": "Sr2CrF8", "space_group": "C2/m", "property": "relaxed structure and formation energy", "method": {"name": "r²SCAN+U (U = 1 eV on Cr)", "program": "dft", "known_error": "On oxides and halides with a U in our tests, it missed measured formation enthalpies by 0.03 eV per atom and volumes by 1% on average. Its competing phases and elements may have used any of our builds. Put on one zero, their energies agreed within 0.13 meV per atom in nine of ten, but about one magnetic run in fifty ended in another state."}, "notes": ["A learned potential took the relaxation's first steps, and DFT finished it. No distortion of lower symmetry was looked for, except any that an order of spins or orbitals brings, so the crystal may be unstable against one.", "The hull is built from a list of measured and predicted phases of these elements, in the same method. Most of those were relaxed by a learned potential and then loosely by DFT, which in a few left the potential's cell as it was.", "The energies of the metals with a U, and of O₂, F₂ and Cl₂, each have a shift that is fitted to measured formation enthalpies.", "In our tests on fluorides of Cr and Co, the method favoured the metal's higher valence by about 0.2 eV per metal atom, which bears on the energy above the hull.", "A label such as F1 counts that element's sites, in the structure's order.", "The formation energy is relative to fcc Sr (ferromagnetic in r²SCAN, unlike the real metal; the moments lower that metal by about 8 meV per Sr atom), Cr's fitted energy and F₂'s fitted energy.", "Our list of phases has no other structure of this formula, so none was compared.", "In our tests on five chlorides and bromides, the gap in r²SCAN with a U was up to 1.5 eV too narrow. We have tested no fluoride, whose gap may be several eV too narrow.", "r²SCAN+U can choose the wrong magnetic order, or give one to a crystal that really has none."], "caution": "Some of these results are doubtful; see the notes after them.", "values": {"formation_energy_eV_per_atom": -3.549, "energy_above_hull_meV_per_atom": 17, "band_gap_eV": 1.02, "gap_is_direct": true, "least_direct_gap_eV": 1.02, "density_g_per_cm3": 3.85, "volume_Å3_per_atom": 14.86, "magnetic_order": "ferromagnetic", "kind_of_order_is_decided_in_this_method": false, "net_moment_μB_per_formula_unit": 2.0, "dimensions_of_bonding": 3, "is_polar": false, "nearest_neighbours_Å": {"Cr–F": 1.78, "Sr–F": 2.39}, "neighbours": {"Sr": "8 F at 2.39 to 2.62 Å [SrF₈ triangular dodecahedron]", "Cr": "6 F (2 at 1.78 and 4 at 1.86 Å) [CrF₆ octahedron]", "F1": "1 Cr at 1.78 Å and 1 Sr at 2.52 Å", "F2": "3 Sr (1 at 2.39 and 2 at 2.43 Å)", "F3": "1 Cr at 1.86 Å and 2 Sr at 2.53 and 2.62 Å"}, "shortest_distances_of_other_pairs_Å": {"Sr–Cr": 3.63, "Sr–Sr": 3.78}, "lowest_mixture_of_other_formulas": [{"formula": "SrCrF6", "space_group": "C2/m", "share_of_atoms": 0.727, "formation_energy_eV_per_atom": -3.308, "structure_is_from": "the Materials Project"}, {"formula": "SrF2", "space_group": "Fm-3m", "share_of_atoms": 0.273, "formation_energy_eV_per_atom": -4.254, "structure_is_from": "the Materials Project"}], "energy_above_that_mixture_meV_per_atom": 17}, "structure": {"cell": {"a": 9.916, "b": 7.504, "c": 4.685, "beta": 110.28}, "sites": [["Sr", "4i", 0.3366, 0, 0.6396], ["Cr", "2a", 0, 0, 0], ["F", "4i", 0.1114, 0, 0.7732], ["F", "4i", 0.4062, 0, 0.1901], ["F", "8j", 0.12, 0.171, 0.2487]], "relaxed_in": "r²SCAN+U (U = 1 eV on Cr)", "before_relaxation": {"source": "a calculated one from the Alexandria database", "space_group": "C2/m", "cell": {"a": 10.087, "b": 7.642, "c": 4.73, "beta": 110.29}, "sites": [["Sr", "4i", 0.3384, 0, 0.6412], ["Cr", "2a", 0, 0, 0], ["F", "4i", 0.1124, 0, 0.7736], ["F", "4i", 0.4079, 0, 0.1921], ["F", "8j", 0.1199, 0.1715, 0.2504]]}}, "notes_on_the_results": {"notes": ["Another state ties with parallel spins, which are shown by convention.", "The lowest orders that were compared lie within 1 meV per magnetic atom of each other, so in this method the crystal would order only below about 10 K, if at all, unless other pairs of spins couple more strongly.", "Through its 8 F, Sr shares edges with 4 Sr and 1 Cr, and corners with 2 Sr and 3 Cr. Through its 6 F, Cr shares edges with 2 Sr, and corners with 6 Sr.", "The magnetic order is undecided, since the lowest states are too close to rank with confidence.", "The gap depends on the order: in r²SCAN+U and on the same k-points, another state, with opposed spins and no net moment, has a gap that is 0.14 eV wider.", "Occupations of the d shells' natural orbitals, out of 1 for each spin, with U = 1 eV on Cr: Cr, majority 0.97, 0.96, 0.35, 0.31, 0.30 and minority 0.29, 0.27, 0.19, 0.15, 0.13.", "The electrons with a U may settle in several states, and this is the lowest that a search found in this cell.", "The band gap is direct, at the zone-boundary point k = (1, 0, 0). Both edges of the gap belong to the majority spin. The conduction bands are as low at a point near k = (0, 0.53, 0), to within 0.01 eV. Here k is in the reciprocal axes of the conventional cell."]}, "run_times": {"relaxation_and_ground_state": ["The learned potential PET-OMat, first guess at the structure, which DFT may not use (11 atoms): 9 s on 4 vCPUs (AMD EPYC).", "r²SCAN+U single point, 11 runs: from 8 s (11 atoms, 60 k-points, light settings) to 18 s (22 atoms, 32 k-points, spin-polarised, light settings) on 4 vCPUs (AMD EPYC), summing to 2.3 min.", "r²SCAN+U single point, 4 runs (spin-polarised): from 5 s (22 atoms, 32 k-points, light settings) to 16 s (22 atoms, 128 k-points) on 16 vCPUs (AMD EPYC), summing to 43 s.", "r²SCAN+U search for the lowest filling of the orbitals, 2 runs (11 atoms, 18 k-points, spin-polarised, light settings): 8 to 34 s each on 4 vCPUs (AMD EPYC).", "r²SCAN+U relaxation (11 atoms, 60 k-points, spin-polarised, 6 steps): 13 s on 16 vCPUs (AMD EPYC).", "r²SCAN+U single point with band energies, 2 runs (11 atoms, 256 k-points, spin-polarised): 12 s (bands at 14 k-points) and 17 s (bands at 118 k-points) on 16 vCPUs (AMD EPYC).", "Together these used 35 vCPU-minutes."]}}